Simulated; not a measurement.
{"formula": "FeO", "space_group": "P2_1/m", "property": "relaxed structure and ground state", "method": {"name": "RPBE", "program": "dft", "in_general": "The crystal is relaxed with density functional theory in a plane-wave PAW code, using RPBE, a GGA functional, with spin. DFT starts from a learned potential's guess (PET-MAD or PET-OMat) where that lies near the starting structure, and from the starting structure too where the guess goes far. A few collinear magnetic orders are tried wherever a moment survives, and the relaxation keeps the starting symmetry unless such an order lowers it. All this is at 0 K, for perfectly ordered crystals, without zero-point energy, spin–orbit coupling, a Hubbard U or long-range dispersion forces.", "caveats": ["The ground state's runs didn't search the filling of the open d or f shell, so a state of lower energy, perhaps with a gap, may have been missed.", "Real wüstite lacks some of its Fe. This is ideal FeO, starting from the slightly rhombohedral cell that was measured at 10 K."]}, "caution": "Some of these results are doubtful; see the notes after them.", "structure": {"cell": {"a": 3.06, "b": 2.99, "c": 4.453, "beta": 95.54}, "sites": [["Fe", "2e", 0.2032, 0.25, 0.2136], ["O", "2e", 0.281, 0.25, 0.7275]], "relaxed_in": "RPBE", "starting_structure": "a measured one from the Crystallography Open Database", "before_relaxation": {"space_group": "R-3m", "cell": {"a": 3.037, "c": 7.553}, "sites": [["Fe", "3a", 0, 0, 0], ["O", "3b", 0, 0, 0.5]]}}, "values": {"volume_Å3_per_atom": 10.14, "density_g_per_cm3": 5.88, "formation_energy_eV_per_atom": -0.779, "band_gap_eV": 0.0, "magnetic_order": "antiferromagnetic", "net_spin_moment_μB_per_formula_unit": 0.0, "largest_atomic_spin_moment_μB": 3.38}, "measured": ["Measured at 10 K, in space group R-3m: a = 3.037 Å and c = 7.553 Å (Fjellvåg et al., American Mineralogist 87, 347, 2002; COD 9002669). The relaxed volume is 0.8% larger. The relaxed crystal is less symmetric than the measured one: its cell's shape differs by strains of up to 5.4%, and its atoms are displaced by up to 0.21 Å. The measured crystal has half as many atoms in its primitive cell."], "notes_on_the_results": {"notes": ["Relaxed FeO: space group P2_1/m, 4 atoms in the primitive cell, 10.14 Å³ per atom, 5.88 g/cm³", "The crystal began in space group R-3m with 2 atoms in the primitive cell, and lost some of that symmetry.", "Neighbours: Fe has 6 O at 2.14 to 2.28 Å and 2 Fe at 2.63 Å [FeO₆ octahedron, angles 83 to 105°]. O has 6 Fe at 2.14 to 2.28 Å.", "Formation energy: −0.779 eV per atom, from ferromagnetic bcc Fe (space group Im-3m) and O₂ molecules.", "Magnetism: undecided, since the states that were compared may fill their orbitals differently. The results here are for the one that ends lowest, which is antiferromagnetic, with no net moment. Spins are parallel out to 3.13 Å, and opposed in all of the Fe–Fe pairs at 3.30 Å and in all at 3.34 Å. The spins form (001) layers 1.9 to 2.5 Å apart, two up and two down. The pairs that O bridges at over 140° are Fe–O–Fe at 4.28 Å (166°), all parallel; and Fe–O–Fe at 4.45 Å (168°), all opposed. The moments within atomic spheres, whose radii are about 0.4 of each atom's shortest bond and so grow with it, are Fe ±3.38, O ±0.23 μB.", "This is the lowest state found from 13 collinear starts. On one structure from earlier in the search, far from the final one, rougher runs with fewer k-points give the states these energies in meV per Fe, by the share of Fe–Fe pairs that are opposed: none at 2.98 Å, half at 3.15 Å and half at 4.34 Å, −22; none at 2.98 Å, all at 3.15 Å and all at 4.34 Å, −20; parallel, 0; this order (1/3 at 2.98 Å, 1/3 at 3.15 Å and 1/3 at 4.34 Å), +32. With each relaxed and with the full k-points, this state lies 38 meV per Fe below parallel spins. The order that is lowest in the list ends 50 meV per Fe above this one. The list leaves out further states, from +56 up.", "This order ends lower than in the list, after a relaxation that strains the crystal by up to 3.2% and shifts atoms by up to 0.21 Å.", "This order drops a symmetry axis through the Fe ions, whose partly filled d level can then take a filling of its orbitals that parallel spins may have missed. So its difference from parallel spins may not be a coupling of the spins and isn't counted as one, and the order is in doubt.", "Parallel spins gain 27 meV per Fe by a distortion that changes the crystal's symmetry, to which an opposed order led, and the comparison allows for that.", "Band gap (RPBE): none, so it is a metal. The density of states at the Fermi level, averaged over about 0.1 eV, is 0.58 per eV per atom."], "on_the_method": {"caveats": ["This order drops a symmetry axis through the Fe ions, whose partly filled d level can then take a filling of its orbitals that parallel spins may have missed. So its difference from parallel spins may not be a coupling of the spins and isn't counted as one, and the order is in doubt."]}}, "run_times": {"this_calculation": ["RPBE single point, 18 runs: from 1 s (2 atoms, 432 k-points, spin-polarised) to 27 s (4 atoms, 512 k-points, spin-polarised, light settings) on 4 vCPUs, summing to 1.8 min.", "RPBE single point, 4 runs (8 atoms, 3,456 k-points, spin-polarised): 10 to 55 s each on 16 vCPUs (Intel Xeon), summing to 1.8 min.", "RPBE relaxation, 8 runs (spin-polarised): from 7 s (2 atoms, 22×22×22 k-mesh, 2 steps) to 2.0 min (2 atoms, 16×16×16 k-mesh, 8 steps) on 4 vCPUs, summing to 6.9 min.", "RPBE relaxation, 7 runs (spin-polarised): from 18 s (4 atoms, 6,125 k-points, 4 steps) to 2.8 min (8 atoms, 3,456 k-points, 14 steps) on 16 vCPUs (Intel Xeon), summing to 10 min.", "RPBE single point with band energies (8 atoms, 3,456 k-points, bands at 716 k-points, spin-polarised): 29 s on 16 vCPUs (AMD EPYC).", "Together these used 3.9 vCPU-hours."]}}